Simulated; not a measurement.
{"formula": "AgSbSO2F6", "space_group": "P2_1/c", "property": "refractive index and optical absorption", "method": {"name": "r²SCAN by independent particles, moved to HSE06's gap, without excitons, local fields, phonons or spin–orbit coupling", "program": "dft", "known_error": "In our tests on 54 crystals with direct gaps over 1.2 eV, it missed the refractive index measured below the gap by 3% on average, while Abbe numbers were about a quarter too high, and absorption near the edge was often only half the measured."}, "notes": ["If p, d or f levels of Sb form a band edge, spin–orbit coupling mixes them, which can brighten a weak or forbidden transition, though not one that parity forbids.", "Coordinates of k are in the reciprocal axes of the conventional cell.", "The remaining notes are on the crystal's structure and ground state.", "r²SCAN puts Cu's and Ag's filled d levels too high, so such a compound's gap is typically 1 to 2 eV too narrow, and can close.", "With spin–orbit coupling a gap in r²SCAN is usually too narrow, so it needn't be nearer the real one than the gap without."], "caution": "Some of these results are doubtful; see the notes after them.", "structure": {"cell": {"a": 7.535, "b": 8.099, "c": 13.231, "beta": 123.58}, "sites": [["Ag", "4e", 0.2068, 0.2426, 0.4666], ["Sb", "4e", 0.132, 0.7407, 0.3742], ["S", "4e", 0.5019, 0.575, 0.7259], ["O", "4e", 0.3639, 0.0459, 0.6449], ["O", "4e", 0.4174, 0.0707, 0.1508], ["F", "4e", 0.0789, 0.6925, 0.4958], ["F", "4e", 0.0698, 0.5344, 0.881], ["F", "4e", 0.1588, 0.2008, 0.2479], ["F", "4e", 0.1745, 0.714, 0.7481], ["F", "4e", 0.2005, 0.5146, 0.3747], ["F", "4e", 0.4245, 0.7188, 0.9928]], "relaxed_in": "r²SCAN", "starting_structure": "a calculated one from the Materials Project"}, "values": {"refractive_index_at_long_wavelengths": 1.56, "electronic_permittivity": 2.42, "refractive_index_at_589_nm": 1.57, "refractive_index_at_589_nm_by_polarisation": {"at 4° from a": 1.52, "along b": 1.56, "nearly perpendicular to the ab plane": 1.64}, "birefringence_at_long_wavelengths": 0.116, "birefringence_at_589_nm": 0.125, "abbe_number": 41, "onset_of_direct_absorption_at_1_per_μm_eV": 4.35, "onset_above_band_gap_eV": 0.06, "onset_of_direct_absorption_at_10_per_μm_eV": 4.72, "direct_absorption_at_589_nm_per_μm": 0, "efficiency_of_an_ideal_solar_cell_0.5_μm_thick_by_direct_absorption_percent": 0.0}, "ground_state": {"method": "r²SCAN", "program": "dft", "energy_above_hull_meV_per_atom": 1, "magnetic_order": "none"}, "notes_on_the_results": {"notes": ["Every transition is moved up by 1.61 eV, which makes the least direct gap 4.29 eV, as in HSE06. That is also its band gap.", "The transition across r²SCAN's least direct gap, at the zone-boundary point k = (0.5, 0, 0), is forbidden or nearly so: its Kane energy 2|p|²/m is under 0.01 eV. The first transition at that point whose mean Kane energy is 1 eV or more lies 2.61 eV higher.", "The polarisations' onsets lie close together: their spread, from where one reaches 1 per μm to where all do, is 0.08 eV.", "Up to 11 eV, the mean ε₂, smoothed, has 6 peaks, of which the lowest in energy and the most prominent are 0.82 at 4.8 eV, 0.89 at 5.9 eV, 3.2 at 7.0 eV and 1.4 at 10.1 eV.", "Spin–orbit coupling, which is left out, narrows the least direct gap by 0.13 eV, and may move the onsets by as much.", "The onsets share the error of HSE06's gap. In our tests on crystals other than halides to which it gave 4 to 6 eV, HSE06 missed 14 measured band gaps by 0.4 eV on average, nearly always too narrow, and 28 edges of absorption by as much, either way.", "The remaining notes are on the crystal's structure and ground state.", "The ground state's band edges weren't searched for again with spin–orbit coupling, so its gap with that may be too wide."]}, "run_times": {"this_property": ["HSE06 single point with band energies (44 atoms, 18 k-points, bands at 7 k-points): 76 s on 32 vCPUs (AMD EPYC).", "r²SCAN single point with independent-particle optics, 2 runs (44 atoms, 24 k-points): 26 s (1 k-point for the optics, 71 empty bands) and 14 min (139 empty bands) on 16 vCPUs (AMD EPYC).", "Together these used 4.4 vCPU-hours."]}}